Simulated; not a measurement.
{"formula": "YFe2Ga2B", "space_group": "P4/mmm", "property": "magnetic ground state among collinear orders", "method": {"name": "r²SCAN", "program": "dft", "known_error": "On metals of V to Ni other than oxides and halides in our tests, it told rightly whether a magnet has a net moment or is an antiferromagnet in 82 of 96, made strong magnets' net moments 14% too large on average, and gave moments to 13 of 22 that have no magnetic order. Its competing phases and elements may have used any of our builds. Put on one zero, their energies agreed within 0.13 meV per atom in nine of ten, but about one magnetic run in fifty ended in another state."}, "notes": ["The moments are spins alone, and a site's is that within a sphere whose radius is about 0.4 of its atom's shortest bond.", "r²SCAN puts the magnetic metals Cr, Fe and Co too low in energy beside many of their compounds, so one that has been made can seem unstable, most of all where that element is among its competing phases.", "Plain r²SCAN's moments in the antiferromagnetic metals that we tested were about right where the measured ones are large, but 1 to 2 μB too high where those are about 2 μB or less. Plain r²SCAN also gives moments, small or large, to many metals that have no magnetic order."], "caution": "Some of these results are doubtful; see the notes after them.", "values": {"magnetic_order": "antiferromagnetic", "kind_of_order_is_decided_in_this_method": true, "net_moment_μB_per_formula_unit": 0.0, "site_moments_μB": {"Fe": [2.03, -2.03]}, "list_of_orders": [{"order": "the ground state's order (spins opposed in half of the Fe–Fe pairs at 2.83 Å, all at 4.01 Å and none at 5.47 Å)", "energy_meV_per_magnetic_atom": -54}, {"order": "spins opposed in half of the Fe–Fe pairs at 2.83 Å, all at 4.01 Å and half at 5.47 Å", "energy_meV_per_magnetic_atom": -50}, {"order": "spins opposed in half of the Fe–Fe pairs at 2.83 Å, all at 4.01 Å and all at 5.47 Å", "energy_meV_per_magnetic_atom": -44}, {"order": "spins opposed in none of the Fe–Fe pairs at 2.83 Å, none at 4.01 Å and all at 5.47 Å", "energy_meV_per_magnetic_atom": -36}, {"order": "parallel spins", "energy_meV_per_magnetic_atom": 0}, {"order": "spins opposed in all of the Fe–Fe pairs at 2.83 Å, none at 4.01 Å and none at 5.47 Å", "energy_meV_per_magnetic_atom": 48}]}, "structure": {"cell": {"a": 4.005, "c": 5.45}, "sites": [["Y", "1a", 0, 0, 0], ["Fe", "2e", 0, 0.5, 0.5], ["Ga", "2h", 0.5, 0.5, 0.2292], ["B", "1b", 0, 0, 0.5]], "relaxed_in": "r²SCAN", "starting_structure": "a calculated one from the Alexandria database"}, "ground_state": {"method": "r²SCAN", "program": "dft", "energy_above_hull_meV_per_atom": 123}, "notes_on_the_results": {"notes": ["By their coarse meshes of k-points, the list's energies can be several meV off.", "Spins are opposed in half of the Fe–Fe pairs at 2.83 Å and in all at 4.01 Å. The spins form alternating (110) layers, 2.8 Å apart.", "This is the lowest state found from 15 collinear starts. The list's distances and energies, per Fe, are from rougher runs with fewer k-points, on the structure relaxed from parallel spins. With the two compared states relaxed and with the full k-points, this state lies 59 meV per Fe below parallel spins. The list leaves out further states, from +46 up.", "In its magnetic order, a distortion strains the crystal by up to 1.2%, which is averaged out in the structure that is given."]}}